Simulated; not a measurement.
{"formula": "Pt6AlGe", "space_group": "I-42m", "property": "orbital make-up of the electronic states", "method": {"name": "r²SCAN, with Löwdin's projections of the states", "program": "our DFT code", "known_error": "In our tests on 61 crystals, our DFT code and VASP agreed within 0.05 eV on a centre and 1 point on a share nine times in ten, but another choice of orbitals often changes a share by 10 to 60% of itself, and typically moves a centre by 0.1 eV, or by 0.3 for an early metal's d and 0.7 for a metal's p."}, "notes": ["Our DFT code projects the states on free atoms' orbitals, made orthogonal by Löwdin's method, and our own script averages over energy, so counts and shares are approximate.", "A shell's centre is the mean energy of the middle 80% of its filled states, over all its element's atoms, and its marks are the means around their 10% and 90% points. Its count includes its share of the bonds, so a formally empty shell has one too.", "Energies are from the Fermi level, and states are counted down to −12 eV, or −17 for Al 3p, Ge 4s and Ge 4p. A shell may have gaps between its marks, so its centre is a mean and needn't be a level. Weight in a distant band can pull a mark far out, and the centre too.", "Densities of states are of both spins, and are converged to about 5%, except beside narrow peaks and in dips. Those at the Fermi level are averaged over about 0.1 eV, so beside a steep edge they take in its tail.", "The rest of the states lies in shells that aren't named, such as most elements' outer s, or in no orbital, as between the atoms. Most metals' empty p shells aren't projected on, so their neighbours' counts and shares take in part of that weight.", "These states are calculated without spin–orbit coupling, which would split Pt 5d."], "caution": "The crystal's structure or ground state is in some doubt; see the notes after the results.", "values": {"filled_shells": {"Pt 5d": {"electrons_per_atom": 9.0, "centre_eV": -3.54, "lower_mark_eV": -6.1, "upper_mark_eV": -1.1}, "Al 3p": {"electrons_per_atom": 2.1, "centre_eV": -4.91, "lower_mark_eV": -7.9, "upper_mark_eV": -1.6}, "Ge 4s": {"electrons_per_atom": 1.5, "centre_eV": -9.6, "lower_mark_eV": -11.6, "upper_mark_eV": -1.7}, "Ge 4p": {"electrons_per_atom": 2.6, "centre_eV": -5.61, "lower_mark_eV": -8.0, "upper_mark_eV": -2.3}}, "states_at_the_fermi_level_per_eV_per_atom": 0.52, "mean_states_per_eV_per_atom_in_ranges_from_the_fermi_level": {"−1.5 to 0 eV": 0.82, "−0.3 to 0 eV": 0.63, "0 to 0.3 eV": 0.35, "0 to 1.5 eV": 0.33}, "shares_at_the_fermi_level_percent": {"Pt 5d": 87, "Ge 4s": 2, "Al 3p": 2, "Ge 4p": 2, "the rest": 8}, "states_at_the_fermi_level_per_eV_per_atom_of_its_element": {"Pt 5d": 0.6, "Al 3p": 0.081, "Ge 4s": 0.087, "Ge 4p": 0.063}}, "structure": {"cell": {"a": 5.499, "c": 7.947}, "sites": [["Pt", "4c", 0, 0.5, 0], ["Pt", "8i", 0.1976, 0.1976, 0.2546], ["Al", "2a", 0, 0, 0], ["Ge", "2b", 0, 0, 0.5]], "relaxed_in": "r²SCAN", "starting_structure": "a calculated one, made by putting other elements into a structure from the Materials Project or the Crystallography Open Database and relaxing it with the learned potential PET-OMat"}, "ground_state": {"method": "r²SCAN", "program": "our DFT code", "energy_above_hull_meV_per_atom": 10, "magnetic_order": "none"}, "notes_on_the_results": {"notes": ["Within 1.5 eV of the Fermi level the density of states, per eV and atom and averaged over about 0.1 eV, is highest (1.38) at −1.45 eV. Within 1.5 eV of the Fermi level it is lowest (0.14) at +0.45 eV.", "The remaining notes are on the crystal's structure and ground state.", "Learned potentials relaxed some other structures of this formula and put them higher, and DFT didn't calculate them, so one may still be lower."]}, "run_times": {"this_property": ["Our DFT code, r²SCAN single point with density of states (8 atoms, 9×9×9 k-mesh, 17×17×17 k-mesh for the density of states): 25 s on 16 vCPUs (AMD EPYC)."]}}